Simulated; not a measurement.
{"formula": "TlCdAlF6", "space_group": "Imma", "property": "band gap", "method": {"name": "HSE06, without phonons or spin–orbit coupling, but for the values that name the coupling", "program": "dft"}, "notes": ["HSE06's band edges were sought on its k-mesh, at points where the ground state's bands lie at or near their edges, and where its own levels pointed to a narrower gap. So a place that symmetry doesn't fix is usually taken from those bands, and is only rough.", "The change that spin–orbit coupling makes to the gap is from HSE06 made self-consistent with it.", "In our tests on five halides of Tl or Pb, HSE06's gap with the coupling was 0.4 to 1.0 eV narrower than the measured one.", "Coordinates of k are in the reciprocal axes of the conventional cell."], "values": {"band_gap_eV": 6.02, "gap_type": "indirect", "valence_top_at": "near k = (0, 0.5, 0)", "conduction_bottom_at": "zone-boundary point k = (0.5, 0, 0.5)", "least_direct_gap_eV": 6.06, "least_direct_gap_at": "zone-boundary point k = (0.5, 0, 0.5)", "band_gap_with_spin_orbit_eV": 5.91, "least_direct_gap_with_spin_orbit_eV": 5.95}, "structure": {"cell": {"a": 7.173, "b": 7.473, "c": 9.928}, "sites": [["Tl", "4e", 0, 0.25, 0.6031], ["Cd", "4a", 0, 0, 0], ["Al", "4c", 0.25, 0.25, 0.25], ["F", "4e", 0, 0.25, 0.2347], ["F", "4e", 0, 0.25, 0.8883], ["F", "16j", 0.2412, 0.0806, 0.3781]], "relaxed_in": "r²SCAN", "starting_structure": "a calculated one from the Alexandria database"}, "ground_state": {"method": "r²SCAN", "program": "dft", "energy_above_hull_meV_per_atom": 12, "band_gap_eV": 5.13, "band_gap_with_spin_orbit_eV": 5.02, "magnetic_order": "none"}, "notes_on_the_results": {"on_the_method": {"known_error": "In our tests on 19 halides to which it gave over 6 eV, HSE06 was 2 eV narrower than the measured gap on average."}}, "run_times": {"this_property": ["HSE06 single point with band energies, 2 runs (18 atoms): 10 s (16 k-points, bands at 1 k-point) and 20 s (3×3×3 k-mesh, bands at 6 k-points) on 16 vCPUs (AMD EPYC).", "HSE06+SOC single point with band energies (18 atoms, 16 k-points, bands at 1 k-point): 52 s on 16 vCPUs (AMD EPYC).", "Together these used 22 vCPU-minutes."]}}